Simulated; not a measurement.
{"formula": "SrZnGe2", "space_group": "Cmcm", "property": "plasma frequency and Fermi velocity", "method": {"name": "r²SCAN", "program": "The DFT code and BoltzTraP2 26.3.1", "known_error": "In our tests on 28 metals, its plasma frequencies missed the measured ones by 13% in the median and were mostly too high, most of all in the magnets Fe and FeSn, at 1.7 and 2.6 times the measured."}, "notes": ["BoltzTraP2 interpolated the bands from 3715 irreducible k-points. The sums over the Fermi surface are at 300 K, without spin–orbit coupling. The plasma frequency is Drude's, unscreened. All electrons are taken to have one mean free path λ, which isn't calculated. Correlations that make electrons heavier are left out."], "structure": {"cell": {"a": 4.663, "b": 17.783, "c": 4.262}, "sites": [["Sr", "4c", 0, 0.1034, 0.25], ["Zn", "4c", 0, 0.3241, 0.25], ["Ge", "4c", 0, 0.4623, 0.25], ["Ge", "4c", 0, 0.7524, 0.25]], "relaxed_in": "r²SCAN", "starting_structure": "a calculated one from the Alexandria database"}, "values": {"plasma_frequency_eV": 4.53, "rms_fermi_velocity_1e5_m_per_s": 7.96, "resistivity_times_mean_free_path_1e-16_ohm_m2": 21.4, "lowest_plasma_frequency_eV": 2.29, "highest_plasma_frequency_eV": 5.4, "resistivity_times_mean_free_path_along_best_axis_1e-16_ohm_m2": 14.9, "resistivity_times_mean_free_path_along_worst_axis_1e-16_ohm_m2": 54.4}, "ground_state": {"method": "r²SCAN", "program": "dft", "energy_above_hull_meV_per_atom": 20, "magnetic_order": "none"}, "notes_on_the_results": {"notes": ["The plasma frequency is 5.40 eV along c, 5.20 along a and 2.29 along b, with a root mean square of 4.53. On their own k-mesh, these sums have 0.27 states per eV and atom at the Fermi level.", "The resistivity times λ is 14.9 × 10⁻¹⁶ Ω m² along c, 18.3 along a and 54.4 along b, with a harmonic mean of 21.4."]}, "run_times": {"this_property": ["r²SCAN single point with band energies (8 atoms, 270 k-points, bands at 85 k-points): 19 s on 4 vCPUs (AMD EPYC).", "r²SCAN single point with band energies, 9 runs (8 atoms, 270 k-points): from 8 s (bands at 216 k-points) to 30 s (bands at 1,858 k-points) on 16 vCPUs (AMD EPYC), summing to 2.3 min.", "BoltzTraP2, band interpolation and Boltzmann transport, 4 runs (8 atoms, 5 bands): from 8 s (216 irreducible k-points) to 17 s (1,306 irreducible k-points) on 4 vCPUs (AMD EPYC), summing to 45 s.", "BoltzTraP2, band interpolation and Boltzmann transport (8 atoms, 5 bands, 3,715 irreducible k-points): 65 s on 32 vCPUs (AMD EPYC).", "Together these used 76 vCPU-minutes."]}}